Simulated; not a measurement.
{"formula": "Sc3Ni2Ir", "space_group": "P-3m1", "property": "orbital make-up of the electronic states", "method": {"name": "r²SCAN, with Löwdin's projections of the states", "program": "our DFT code", "known_error": "In our tests on 61 crystals, our DFT code and VASP agreed within 0.05 eV on a centre and 1 point on a share nine times in ten, but another choice of orbitals often changes a share by 10 to 60% of itself, and typically moves a centre by 0.1 eV, or by 0.3 for an early metal's d and 0.7 for a metal's p."}, "notes": ["Our DFT code projects the states on free atoms' orbitals, made orthogonal by Löwdin's method, and our own script averages over energy, so counts and shares are approximate.", "A shell's centre is the mean energy of the middle 80% of its filled states, over all its element's atoms, and its marks are the means around their 10% and 90% points. Its count includes its share of the bonds, so a formally empty shell has one too.", "Energies are from the Fermi level, and states are counted down to −12 eV, or −17 for Sc 3d. A shell may have gaps between its marks, so its centre is a mean and needn't be a level. Weight in a distant band can pull a mark far out, and the centre too.", "Densities of states are of both spins, and are converged to about 5%, except beside narrow peaks and in dips. Those at the Fermi level are averaged over about 0.1 eV, so beside a steep edge they take in its tail.", "The rest of the states lies in shells that aren't named, such as most elements' outer s, or in no orbital, as between the atoms. Most metals' empty p shells aren't projected on, so their neighbours' counts and shares take in part of that weight.", "The d shell of Sc is wide enough to take in part of the neighbours' states, so its weight in the filled states and at the Fermi level can be too high.", "These states are calculated without spin–orbit coupling, which would split Ir 5d."], "caution": "The crystal's structure or ground state is in some doubt; see the notes after the results.", "values": {"filled_shells": {"Sc 3d": {"electrons_per_atom": 1.9, "centre_eV": -2.48, "lower_mark_eV": -4.2, "upper_mark_eV": -0.6}, "Ni 3d": {"electrons_per_atom": 8.9, "centre_eV": -2.04, "lower_mark_eV": -3.0, "upper_mark_eV": -1.2}, "Ir 5d": {"electrons_per_atom": 8.1, "centre_eV": -3.14, "lower_mark_eV": -4.1, "upper_mark_eV": -1.8}}, "states_at_the_fermi_level_per_eV_per_atom": 0.57, "mean_states_per_eV_per_atom_in_ranges_from_the_fermi_level": {"−1.5 to 0 eV": 0.55, "−0.3 to 0 eV": 0.54, "0 to 0.3 eV": 0.57, "0 to 1.5 eV": 0.76}, "shares_at_the_fermi_level_percent": {"Sc 3d": 37, "Ni 3d": 30, "Ir 5d": 8, "the rest": 25}, "states_at_the_fermi_level_per_eV_per_atom_of_its_element": {"Sc 3d": 0.42, "Ni 3d": 0.52, "Ir 5d": 0.27}}, "structure": {"cell": {"a": 4.488, "c": 11.012}, "sites": [["Sc", "2c", 0, 0, 0.2472], ["Sc", "2d", "1/3", "2/3", 0.0815], ["Sc", "2d", "1/3", "2/3", 0.5838], ["Ni", "1a", 0, 0, 0], ["Ni", "1b", 0, 0, 0.5], ["Ni", "2d", "1/3", "2/3", 0.8328], ["Ir", "2d", "1/3", "2/3", 0.3325]], "relaxed_in": "r²SCAN", "starting_structure": "a calculated one from the Alexandria database"}, "ground_state": {"method": "r²SCAN", "program": "our DFT code", "energy_above_hull_meV_per_atom": 3, "magnetic_order": "ferrimagnetic"}, "notes_on_the_results": {"notes": ["Within 1.5 eV of the Fermi level the density of states, per eV and atom and averaged over about 0.1 eV, is highest (1.20) at the lower end of that range. Within 1.5 eV of the Fermi level it is lowest (0.42) at −0.80 eV.", "The remaining notes are on the crystal's structure and ground state.", "DFT often gives a metal weak moments that the real one lacks, so this one's may not be real."]}, "run_times": {"this_property": ["Our DFT code, r²SCAN single point with density of states, 2 runs (12 atoms, 1,734-point k-mesh for the density of states, spin-polarised): 85 s (324 k-points) and 1.8 min (980 k-points) on 16 vCPUs (AMD EPYC)."]}}